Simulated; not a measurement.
{"formula": "Bi2Se3", "space_group": "R-3m", "property": "point defect", "of": {"defect": "As on Se's site", "site": ["Se", "6c", 0, 0, 0.2145]}, "method": {"name": "r²SCAN+rVV10 supercell at one k-point, searched from several starting structures in PBEsol, corrected for its size, and set against HSE06's band edges, with the energies of the states that are stable or nearly so from a larger supercell of 95 atoms", "program": "VASP 6.6.1, with our DFT code for the band edges and the permittivity, and pydefect 0.10.1 for the correction", "known_error": "Twenty-four acceptors' levels were 0.26 eV from measured ones on average, and mostly too deep; formation energies were 0.5 eV off for Schottky and Frenkel pairs, nearly all in halides, and a like calculation of neutral oxygen vacancies was 0.8 eV off; those tests had no larger supercell, with which 21 acceptors' error fell from 0.22 to 0.16 eV."}, "notes": ["The remaining notes are on the crystal's structure and ground state.", "Without spin–orbit coupling, the gap in r²SCAN+rVV10 of a compound of Pb, Bi or Po can be far wider than the real one, as it is in PbTe and Bi₂Te₃.", "With spin–orbit coupling a gap in r²SCAN+rVV10 is usually too narrow, so it needn't be nearer the real one than the gap without."], "caution": "Some of these results are doubtful; see the notes after them.", "values": {"host_band_gap_eV": 0.82, "stable_charges": [1, -1], "further_charges_may_be_stable": true, "transition_levels": [{"charges": "+1/-1", "above_valence_band_eV": 0.04, "below_conduction_band_eV": 0.78}], "formation_energy_with_fermi_level_at_valence_band_top_eV": {"+1": 0.89, "-1": 0.97}, "formation_energy_with_fermi_level_in_mid_gap_eV": 0.56, "growth_for_these_energies": {"favours_the_defect": "most", "chemical_potentials_from_elements_at_0_K_eV": {"As": 0.0, "Se": -0.67}, "in_equilibrium_with": ["elemental As", "solid BiAs (structure by analogy)"]}}, "structure": {"cell": {"a": 4.144, "c": 29.345}, "sites": [["Bi", "6c", 0, 0, 0.3992], ["Se", "3a", 0, 0, 0], ["Se", "6c", 0, 0, 0.2145]], "relaxed_in": "r²SCAN+rVV10", "starting_structure": "a measured one from the Crystallography Open Database"}, "ground_state": {"method": "r²SCAN+rVV10", "program": "our DFT code", "energy_above_hull_meV_per_atom": 0, "magnetic_order": "none"}, "notes_on_the_results": {"notes": ["Charges from +1 to −1 were calculated, in a supercell of 50 atoms whose images lie 11.0 Å apart. There, at one mean-value k-point, away from Γ, VASP relaxed 19 defect structures with PBEsol, and then, with r²SCAN+rVV10, the best at each charge that the defect held. A relaxation stops, often at its first step in the second functional, once it is predicted to gain under 4 meV more in the first or 8 meV in the second, and that gain is counted. One that runs out of steps may have up to 50 meV left. The size correction (after Kumagai and Oba) uses a static permittivity of 14 to 81 by axis. Each of two sites of Se had its own search through the charges. The numbers here are for the site Se2, on which the defect costs least in r²SCAN+rVV10, to within 0.05 eV, at a charge of +1.", "Aligned by the mean electrostatic potential, HSE06's valence-band top lies 0.16 eV below r²SCAN+rVV10's, and its conduction-band bottom 0.06 eV above r²SCAN+rVV10's, whose gap is 0.61 eV with the supercell's settings. Spin–orbit coupling is left out, and may narrow that gap by up to about 1 eV. Unless it is said below, a deep level stays put while those edges move, so its depth changes by that edge's shift.", "With r²SCAN+rVV10, VASP also relaxed the states that are stable or nearly so in a larger supercell, of 95 atoms whose images lie 14.3 Å apart, and corrected them likewise. That changed their energies by +0.37 eV at +1, +0.03 eV at 0 and +0.02 eV at −1. The results include those changes, while the structures and any other state's energy are the first cell's. Counting from the valence-band top, the first cell alone gave (+1/−1) at 0.22 eV. A still larger cell might move (+1/−1) by up to as much again, either way.", "The level (+1/−1) takes more than one electron at once, but there the charge 0 lies 0.04 eV higher by a hydrogen-like estimate, so near that a negative U isn't shown.", "At a charge of −1, it has 3 Bi at 2.81 to 2.83 Å, where Se had 3 Bi at 2.85 Å. At a charge of +1, it has 1 Se at 2.44 Å and 2 Bi at 2.84 to 2.90 Å, where Se had 3 Bi at 2.85 Å, and lies 0.6 Å off the site, and one Se atom has moved 0.7 Å towards the defect's site.", "The levels on the other site are only for information, and are from r²SCAN+rVV10's energies in the first supercell, counted from HSE06's valence-band top. On Se1 it costs 0.12 eV more in mid-gap, and has (0/−1) shallow, under 0.01 eV from the valence-band top by a hydrogen-like model.", "The level (+1/−1) lies so near the valence-band top that the charge +1 may not be stable. Only the nearest neighbours are listed, so longer bonds may be left out. An element's sites are numbered in the order in which the structure lists them."]}, "run_times": {"this_property": ["Our DFT code, r²SCAN single point, 2 runs (5 atoms): 5 s (100 k-points) and 8 s (338 k-points) on 4 vCPUs (AMD EPYC).", "Our DFT code, r²SCAN single point with band energies, 3 runs (5 atoms): from 4 s (121 k-points, bands at 4 k-points) to 13 s (200 k-points, bands at 104 k-points) on 4 vCPUs (AMD EPYC), summing to 25 s.", "Our DFT code, HSE06 single point with band energies (5 atoms, 121 k-points, bands at 4 k-points): 66 s on 16 vCPUs (AMD EPYC).", "Our DFT code, r²SCAN DFPT Γ-point phonons, permittivity and Born charges with their ground state (5 atoms, 338 k-points, further k-points of its own for the field's response): 59 s on 16 vCPUs (AMD EPYC).", "pydefect, finite-size charge corrections, 19 runs: 2 to 4 s each on 4 vCPUs (Intel Xeon), summing to 47 s.", "Its runs, timed or not, include those on the perfect crystal, and any on an element, but not those behind its hull of competing phases."]}}